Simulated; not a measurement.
{"formula": "Ti2Rh2Sn", "space_group": "P4/mbm", "property": "relaxed structure and formation energy", "method": {"name": "r²SCAN", "program": "dft", "known_error": "On alloys and other crystals with few anions or none in our tests, it missed measured formation enthalpies by 0.05 eV per atom and volumes by 1.5% on average. Its competing phases and elements may have used any of our builds. Put on one zero, their energies agreed within 0.13 meV per atom in nine of ten, but about one magnetic run in fifty ended in another state."}, "notes": ["A learned potential took the relaxation's first steps, and DFT finished it. No distortion of lower symmetry was looked for, except any that an order of spins or orbitals brings, so the crystal may be unstable against one.", "The values with spin–orbit coupling rest on a further run, with no atom moved. All the others leave it out.", "The hull is built from a list of measured and predicted phases of these elements, in the same method. Most of those were relaxed by a learned potential and then loosely by DFT, which in a few left the potential's cell as it was.", "In our tests the cohesive energies of 22 transition metals missed by 0.4 eV per atom on average, and a compound carries its elements' errors in proportion.", "The states at the Fermi level are averaged over about 0.1 eV.", "The formation energy is relative to ω-Ti (lower in r²SCAN than its usual form), fcc Rh and grey Sn.", "Our list of phases has no other structure of this formula, so none was compared.", "r²SCAN puts grey tin, the reference for Sn, about 0.1 eV per atom too far below white tin, the metal (against the real difference in Mehl et al., arXiv:2010.07168). So a metal's formation energy can be about 0.1 eV too high for each Sn atom, as our fit to measured intermetallics also finds, with a wide scatter. That changes its energy above the hull only where elemental Sn is a competing phase."], "structure": {"cell": {"a": 7.362, "c": 3.008}, "sites": [["Ti", "4g", 0.1624, 0.6624, 0], ["Rh", "4h", 0.368, 0.868, 0.5], ["Sn", "2b", 0, 0, 0.5]], "relaxed_in": "r²SCAN", "before_relaxation": {"source": "a calculated one from the Open Quantum Materials Database", "space_group": "P4/mbm", "cell": {"a": 7.395, "c": 3.019}, "sites": [["Ti", "4g", 0.1623, 0.6623, 0], ["Rh", "4h", 0.368, 0.868, 0.5], ["Sn", "2b", 0, 0, 0.5]]}}, "values": {"formation_energy_eV_per_atom": -0.705, "energy_above_hull_meV_per_atom": 57, "cohesive_energy_eV_per_atom": 5.41, "band_gap_eV": 0.0, "states_at_fermi_level_per_eV_per_atom": 0.23, "unenhanced_sommerfeld_coefficient_mJ_per_K2_per_mol_of_atoms": 0.54, "density_g_per_cm3": 8.56, "volume_Å3_per_atom": 16.3, "magnetic_order": "none", "formation_energy_with_spin_orbit_eV_per_atom": -0.703, "band_gap_with_spin_orbit_eV": 0.0, "states_at_fermi_level_with_spin_orbit_per_eV_per_atom": 0.23, "dimensions_of_bonding": 3, "is_polar": false, "nearest_neighbours_Å": {"Ti–Rh": 2.62, "Rh–Sn": 2.88}, "neighbours": {"Ti": "6 Rh (2 at 2.62 and 4 at 2.65 Å), 2 Ti at 3.01 Å and 4 Sn at 3.14 Å", "Rh": "6 Ti (2 at 2.62 and 4 at 2.65 Å), 3 Rh (1 at 2.75 and 2 at 3.01 Å) and 2 Sn at 2.88 Å", "Sn": "4 Rh at 2.88 Å, 2 Sn at 3.01 Å and 8 Ti at 3.14 Å"}, "lowest_mixture_of_other_formulas": [{"formula": "Ti7Rh7Sn6", "space_group": "Cm", "share_of_atoms": 0.667, "formation_energy_eV_per_atom": -0.736, "structure_is_from": "our own calculations"}, {"formula": "TiRh", "space_group": "Cmcm", "share_of_atoms": 0.333, "formation_energy_eV_per_atom": -0.814, "structure_is_by_analogy": true}], "energy_above_that_mixture_meV_per_atom": 57}, "notes_on_the_results": {"notes": ["The relaxed crystal is itself among the listed phases, one from OQMD.", "No lower state came from starting with parallel spins.", "Its electrons could fill whole bands, but these overlap the next by at least 0.92 eV."]}, "run_times": {"relaxation_and_ground_state": ["The learned potential PET-MAD, first guess at the structure, which DFT may not use (10 atoms): 12 s on 4 vCPUs (AMD EPYC).", "r²SCAN single point, 5 runs (10 atoms): from 10 s (72 k-points, spin-polarised) to 20 s (512 k-points) on 4 vCPUs (AMD EPYC), summing to 77 s.", "r²SCAN relaxation (10 atoms, 216 k-points, 5 steps): 15 s on 4 vCPUs (AMD EPYC).", "r²SCAN single point with band energies (10 atoms, 256 k-points, bands at 158 k-points): 13 s on 16 vCPUs (AMD EPYC).", "r²SCAN single point with density of states (10 atoms, 108 k-points, 864-point k-mesh for the density of states): 18 s on 4 vCPUs (AMD EPYC).", "r²SCAN+SOC single point with density of states (10 atoms, 108 k-points, 864-point k-mesh for the density of states): 24 s on 16 vCPUs (Intel Xeon).", "Together these used 18 vCPU-minutes."]}}